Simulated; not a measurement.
{"formula": "PbLaPaO2", "space_group": "I4mm", "property": "orbital make-up of the electronic states", "method": {"name": "r²SCAN, with Löwdin's projections of the states", "program": "our DFT code", "known_error": "In our tests on 61 crystals, our DFT code and VASP agreed within 0.05 eV on a centre and 1 point on a share nine times in ten, but another choice of orbitals often changes a share by 10 to 60% of itself, and typically moves a centre by 0.1 eV, or by 0.3 for an early metal's d and 0.7 for a metal's p."}, "notes": ["Our DFT code projects the states on free atoms' orbitals, made orthogonal by Löwdin's method, and our own script averages over energy, so counts and shares are approximate.", "A shell's centre is the mean energy of the middle 80% of its filled states, over all its element's atoms, and its marks are the means around their 10% and 90% points. Its count includes its share of the bonds, so a formally empty shell has one too.", "What a shell has below the lowest energy that is counted, as in the 2s bands of N, O and F, is left out, so its count can be short.", "Energies are from the Fermi level, and states are counted down to −12 eV, or −17 for Pb 6s. A shell may have gaps between its marks, so its centre is a mean and needn't be a level. Weight in a distant band can pull a mark far out, and the centre too.", "In reality the 5f states of Pa are much changed by spin–orbit coupling and by correlation, which are left out, so their figures are only a rough guide.", "Densities of states are of both spins, and are converged to about 5%, except beside narrow peaks and in dips. Those at the Fermi level are averaged over about 0.1 eV, so beside a steep edge they take in its tail.", "The rest of the states lies in shells that aren't named, such as most elements' outer s, or in no orbital, as between the atoms. Most metals' empty p shells aren't projected on, so their neighbours' counts and shares take in part of that weight.", "The d shells of La and Pa are wide enough to take in part of the neighbours' states, so their weight in the filled states and at the Fermi level can be too high.", "The f shell of La is empty in the free atom, so its count is mixed in from other states, and its weight in the filled states and at the Fermi level depends much on the projection.", "These states are calculated without spin–orbit coupling, which would split Pb 6p.", "The remaining notes are on the crystal's structure and ground state.", "Few compounds of Pa have been made, so a missing competing phase is likelier than usual.", "A partly filled 5f shell has several states in r²SCAN, and a calculation can end in one that is up to 0.1 eV per atom above the lowest, with another gap and another ranking of the magnetic orders. In our tests, r²SCAN's volumes for metals with moments on uranium, plutonium or americium ran from 6% too small to 15% too large.", "The ground state's moments on protactinium are the spins alone, without the orbital moments that spin–orbit coupling brings. The real moments on protactinium, and their order, may be quite different, and in many such metals they vanish.", "DFT can miss strong correlation in the 5f bands of protactinium, so the real states at the Fermi level may be quite different.", "Without a U, r²SCAN can turn an insulating oxide or halide with moments into a metal.", "r²SCAN can give a metal moments that are too large, or that the real one lacks, and can choose the wrong order."], "values": {"filled_shells": {"Pb 6s": {"electrons_per_atom": 1.5, "centre_eV": -8.59, "lower_mark_eV": -9.2, "upper_mark_eV": -6.9}, "Pb 6p": {"electrons_per_atom": 2.8, "centre_eV": -1.7, "lower_mark_eV": -2.9, "upper_mark_eV": -0.7}, "La 5d": {"electrons_per_atom": 1.5, "centre_eV": -4.03, "lower_mark_eV": -7.5, "upper_mark_eV": -0.7}, "La 4f": {"electrons_per_atom": 0.2, "centre_eV": -3.39, "lower_mark_eV": -6.4, "upper_mark_eV": -0.3}, "Pa 6d": {"electrons_per_atom": 1.8, "centre_eV": -4.85, "lower_mark_eV": -7.8, "upper_mark_eV": -0.8}, "Pa 5f": {"electrons_per_atom": 1.7, "centre_eV": -1.91, "lower_mark_eV": -6.2, "upper_mark_eV": -0.1}, "O 2p": {"electrons_per_atom": 4.6, "centre_eV": -5.91, "lower_mark_eV": -6.7, "upper_mark_eV": -5.0}}, "states_at_the_fermi_level_per_eV_per_atom": 0.72, "mean_states_per_eV_per_atom_in_ranges_from_the_fermi_level": {"−1.5 to 0 eV": 0.45, "−0.3 to 0 eV": 0.67, "0 to 0.3 eV": 0.47, "0 to 1.5 eV": 1.63}, "shares_at_the_fermi_level_percent": {"Pa 5f": 67, "Pb 6p": 12, "Pa 6d": 8, "La 5d": 6, "La 4f": 2, "O 2p": 1, "Pb 6s": 1, "the rest": 2}, "states_at_the_fermi_level_per_eV_per_atom_of_its_element": {"Pb 6s": 0.027, "Pb 6p": 0.43, "La 5d": 0.23, "La 4f": 0.086, "Pa 6d": 0.29, "Pa 5f": 2.41, "O 2p": 0.019}}, "structure": {"cell": {"a": 3.961, "c": 13.572}, "sites": [["Pb", "2a", 0, 0, 0], ["La", "2a", 0, 0, 0.3434], ["Pa", "2a", 0, 0, 0.6542], ["O", "4b", 0, 0.5, 0.2349]], "relaxed_in": "r²SCAN", "starting_structure": "a guess, made by putting other elements into another crystal's structure, and relaxing or resizing it with learned potentials"}, "ground_state": {"method": "r²SCAN", "program": "our DFT code", "energy_above_hull_meV_per_atom": 0, "magnetic_order": "ferromagnetic"}, "notes_on_the_results": {"notes": ["Within 1.5 eV of the Fermi level the density of states, per eV and atom and averaged over about 0.1 eV, is highest (3.46) at +1.30 eV. Within 1.5 eV of the Fermi level it is lowest (0.19) at −0.85 eV.", "The remaining notes are on the crystal's structure and ground state.", "Spin–orbit coupling takes the ground state's largest spin moment from 0.64 to 0.43 μB."]}, "run_times": {"this_property": ["Our DFT code, r²SCAN single point with density of states, 2 runs (5 atoms, 17×17×17 k-mesh for the density of states, spin-polarised): 71 s (9×9×9 k-mesh) and 94 s (14×14×14 k-mesh) on 16 vCPUs (Intel Xeon)."]}}